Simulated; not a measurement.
{"formula": "Ta4Ir5Ga", "space_group": "Pmmm", "property": "relaxed structure and formation energy", "method": {"name": "r²SCAN", "program": "dft", "known_error": "On alloys and other crystals with few anions or none in our tests, it missed measured formation enthalpies by 0.05 eV per atom and volumes by 1.5% on average. Its competing phases and elements may have used any of our builds. Put on one zero, their energies agreed within 0.13 meV per atom in nine of ten, but about one magnetic run in fifty ended in another state."}, "notes": ["A learned potential took the relaxation's first steps, and DFT finished it. No distortion of lower symmetry was looked for, except any that an order of spins or orbitals brings, so the crystal may be unstable against one.", "The values with spin–orbit coupling rest on a further run, with no atom moved. All the others leave it out.", "The hull is built from a list of measured and predicted phases of these elements, in the same method. Most of those were relaxed by a learned potential and then loosely by DFT, which in a few left the potential's cell as it was.", "In our tests the cohesive energies of 22 transition metals missed by 0.4 eV per atom on average, and a compound carries its elements' errors in proportion.", "The states at the Fermi level are averaged over about 0.1 eV.", "A label such as Ta1 counts that element's sites, in the structure's order.", "The formation energy is relative to bcc Ta, fcc Ir and α-Ga.", "Our list of phases has no other structure of this formula, so none was compared."], "structure": {"cell": {"a": 2.861, "b": 3.777, "c": 14.381}, "sites": [["Ta", "2q", 0, 0, 0.0998], ["Ta", "2q", 0, 0, 0.3042], ["Ir", "1f", 0.5, 0.5, 0], ["Ir", "2t", 0.5, 0.5, 0.2013], ["Ir", "2t", 0.5, 0.5, 0.4041], ["Ga", "1c", 0, 0, 0.5]], "relaxed_in": "r²SCAN", "before_relaxation": {"source": "a calculated one from the Alexandria database", "space_group": "Pmmm", "cell": {"a": 2.88, "b": 3.813, "c": 14.463}, "sites": [["Ta", "2q", 0, 0, 0.1001], ["Ta", "2q", 0, 0, 0.3037], ["Ir", "1f", 0.5, 0.5, 0], ["Ir", "2t", 0.5, 0.5, 0.2009], ["Ir", "2t", 0.5, 0.5, 0.4036], ["Ga", "1c", 0, 0, 0.5]]}}, "values": {"formation_energy_eV_per_atom": -0.606, "energy_above_hull_meV_per_atom": 56, "cohesive_energy_eV_per_atom": 7.63, "band_gap_eV": 0.0, "states_at_fermi_level_per_eV_per_atom": 0.63, "unenhanced_sommerfeld_coefficient_mJ_per_K2_per_mol_of_atoms": 1.49, "density_g_per_cm3": 18.75, "volume_Å3_per_atom": 15.54, "magnetic_order": "none", "formation_energy_with_spin_orbit_eV_per_atom": -0.604, "band_gap_with_spin_orbit_eV": 0.0, "states_at_fermi_level_with_spin_orbit_per_eV_per_atom": 0.67, "dimensions_of_bonding": 3, "is_polar": false, "nearest_neighbours_Å": {"Ir–Ga": 2.74, "Ta–Ir": 2.77}, "neighbours": {"Ta1": "8 Ir (4 at 2.77 and 4 at 2.78 Å) and 4 Ta (2 at 2.86, 1 at 2.87 and 1 at 2.94 Å) [cuboctahedron]", "Ta2": "8 Ir (4 at 2.77 and 4 at 2.79 Å), 1 Ga at 2.82 Å and 3 Ta (2 at 2.86 and 1 at 2.94 Å) [cuboctahedron]", "Ir1": "8 Ta at 2.77 Å and 4 Ir (2 at 2.86 and 2 at 2.90 Å) [cuboctahedron]", "Ir2": "8 Ta (4 at 2.78 and 4 at 2.79 Å) and 4 Ir (2 at 2.86, 1 at 2.90 and 1 at 2.92 Å) [cuboctahedron]", "Ir3": "4 Ga at 2.74 Å, 4 Ir (1 at 2.76, 2 at 2.86 and 1 at 2.92 Å) and 4 Ta at 2.77 Å [cuboctahedron]", "Ga": "8 Ir at 2.74 Å, 2 Ta at 2.82 Å and 2 Ga at 2.86 Å [cuboctahedron]"}, "lowest_mixture_of_other_formulas": [{"formula": "TaIr", "space_group": "Cmcm", "share_of_atoms": 0.4, "formation_energy_eV_per_atom": -0.652, "structure_is_by_analogy": true}, {"formula": "TaIr2", "space_group": "I4_1/amd", "share_of_atoms": 0.3, "formation_energy_eV_per_atom": -0.723, "structure_is_from": "our own calculations"}, {"formula": "TaIrGa", "space_group": "P-62m", "share_of_atoms": 0.3, "formation_energy_eV_per_atom": -0.614, "structure_is_from": "OQMD"}], "energy_above_that_mixture_meV_per_atom": 56}, "notes_on_the_results": {"notes": ["The TaIr in the mixture lies 11 meV per atom below a measured form, which is in space group Pmma (COD 1523600).", "No lower state came from starting with parallel or opposed spins."]}, "run_times": {"relaxation_and_ground_state": ["The learned potential PET-MAD, first guess at the structure, which DFT may not use (10 atoms): 9 s on 4 vCPUs (Intel Xeon).", "r²SCAN single point, 9 runs (10 atoms): from 9 s (200 k-points, light settings) to 29 s (200 k-points, spin-polarised, light settings) on 4 vCPUs, summing to 2.6 min.", "r²SCAN single point, 4 runs (20 atoms, spin-polarised, light settings): from 13 s (100 k-points) to 18 s (120 k-points) on 16 vCPUs (AMD EPYC), summing to 63 s.", "r²SCAN relaxation (10 atoms, 252 k-points, 6 steps): 14 s on 16 vCPUs (AMD EPYC).", "r²SCAN single point with band energies (10 atoms, 280 k-points, bands at 274 k-points): 18 s on 16 vCPUs (AMD EPYC).", "r²SCAN single point with density of states (10 atoms, 126 k-points, 1,008-point k-mesh for the density of states): 14 s on 16 vCPUs (AMD EPYC).", "r²SCAN+SOC single point with density of states (10 atoms, 126 k-points, 1,008-point k-mesh for the density of states): 35 s on 16 vCPUs (AMD EPYC).", "Together these used 49 vCPU-minutes."]}}